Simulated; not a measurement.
{"film": "amorphous In–Ga–Zn oxide (In:Ga:Zn = 5:1:6)", "defect": "one H in an oxygen vacancy", "method": "Plane-wave PAW DFT in VASP 6.6.1, with the potentials In_d, Ga_d_GW, Zn, O and H, at 450 eV, in a periodic amorphous cell of about 72 metal atoms, made self-consistent at the one k-point (¼, ¼, ¼). Each run begins with a rough one in PBEsol, which in a charged cell gives a BRMIX warning, as it starts from neutral atoms. Every run is a single point at a structure that r²SCAN relaxed in our DFT code, in a cell that a learned potential had quenched. A defect's structure is a minimum from a search about one site. It needn't be the lowest there, nor its charge the stable one. The cell has one defect for about 100 O, and a uniform background cancels any charge. Its O are matched to the perfect film's by the least movement, which also names any vacant site, and a distance from the defect is from the nearest of that site and its H. r²SCAN and LAK are meta-GGAs, and HSE06 is a screened hybrid. A shift is a core electron's binding energy, as XPS sees it, less its element's mean in the perfect cell. An initial-state shift has no hole, and is that of the depth of r²SCAN's 1s level, for the metals too. A shift with the hole comes from the cost in total energy of taking an electron from one atom's O 1s, In 3d, Ga 2p or Zn 2p shell and out of the cell, while the valence electrons relax, without spin, and the atoms and the other core electrons are held. That cost less the 1s level's depth is set against its mean over eight O, or two atoms of that metal, drawn at random from the perfect cell, and the difference is added to the initial-state shift. A defect's cell is aligned with the perfect one on the levels of the half of the atoms that lie furthest from the defect. The atoms described are any hydroxyl's O, the nearest metal to any H on metal and, where electrons are trapped, the nearby metal or pair of metals whose spheres gain most s electrons in r²SCAN. Beside an H, those must also match the metals that hold the electrons in our DFT code. If that leaves no O or no metal, the most changed one is added, which is that within 4 Å whose 1s level the defect moves most, up or down. In, Ga and Zn count as bonded to O within 2.65, 2.35 and 2.5 Å, and to H within 2.45, 2.2 and 2.25, and H to O within 1.3.", "film's_making": "The film is modelled by 7 cubic, periodic and stoichiometric cells of 162 atoms, with no surface and no hydrogen of their own. A learned potential cooled each from a melt, at 10 K/ps from 1,900 to 700 K, at no pressure. 1 more of this film's cells was dropped for beginning to crystallise. r²SCAN relaxed the cells to zero pressure, though a cube keeps a shear stress of about 1 GPa, and aged them: it put a vacancy (neutral, and +2) or a proton at each O, or a hydride beside each metal atom, relaxed, undid that and relaxed again, and kept any form that was over 0.04 eV lower with no O–O or metal–metal bond. A wider search can still find lower ones. A sputtered or ALD film isn't made so, and its structure may differ.", "known_errors": "An initial-state shift can have the wrong sign beside a defect: in our first 450 or so defects, r²SCAN's hole added 0.4 to 1.0 eV at a hydroxyl, and took 0.3 to 1.0 eV from a metal with trapped electrons, 0.2 ± 0.1 from a hydride's metal and 0.1 ± 0.2 from an O beside a vacancy. Beside a charged defect that was alone, with no free carriers, the shifts would be roughly 0.2 eV higher for each positive charge and lower for each negative one, which can be 100% of them, and that isn't added. The few drawn atoms leave the zero of the shifts with a hole unsure by about 0.04 eV, or 8% of a shift of 0.5 eV. In five defects' cells, a cutoff of 600 eV or four k-points moved r²SCAN's shifts by at most 0.01 eV, or 2% of their mean size. Between gases, such shifts were within about 5% of those of PySCF with all electrons, though each metal had only two or three gases. No larger cell was tried, and no second code has repeated a film.", "lab_check": "Against hydroxyls' measured O 1s shifts in eight crystalline hydroxides and oxyhydroxides, r²SCAN's were 14% (0.16 eV) off on average, mostly too small, which passes our bar of 25%. LAK's and HSE06's were 12% off. In amorphous InGaZnO₄, ZnGa₂O₄ and ZnAl₂O₄, seven separations of O 1s from a metal's line, less the same in that metal's own oxide, were 92% (0.23 eV) off in r²SCAN, which misses that bar, though the sources themselves scatter by 0.1 to 0.3 eV. The shifts of metal–metal bonds in GaSe and InSe had the right sign and were 33% too small, but are too few for a test. No shift at a vacancy or a hydride was checked.", "series": "XPS shifts: single H atoms in oxygen vacancies in amorphous In–Ga–Zn oxide (In:Ga:Zn = 5:1:6)", "cell": {"name": "cell 3, site 97", "atoms_with_no_defect": "In30 Ga6 Zn36 O90", "side_Å": 12.78, "film's_density_g/cm³": 6.14}, "charge": "+1", "hydrogen_is": "H on metal", "metals_about_the_vacant_site_in_the_perfect_film": "In4", "atoms_within_4_Å_of_the_defect_or_described_below,_by_their_numbers_in_this_cell,_xyz_in_Å": "the vacant site: -0.01 -0.11 -0.22; H 161: 0.00 0.00 0.00; In 15: 1.47 0.42 0.77; In 25: -1.90 -0.36 1.16; O 123: -2.06 -0.57 -1.04; In 11: -0.36 -2.21 -1.01; In 17: -0.73 0.96 -2.13; O 97: 0.43 -0.92 -2.47; O 107: -0.94 -2.19 1.04; O 80: 0.43 2.42 -1.22; O 152: -1.94 1.70 1.45; O 103: -0.19 -0.03 2.97; O 88: 2.20 -1.13 1.99; O 151: 2.98 1.29 -0.34; O 91: 2.08 1.65 2.33; Zn 70: -0.61 1.99 2.95; O 142: 3.34 -1.46 -0.68; In 1: 0.62 -2.18 2.88; Zn 49: -1.95 3.14 0.19; O 94: -2.44 2.48 -1.63; O 111: 1.25 -3.72 -0.83; Zn 55: 2.29 3.03 -1.05; Zn 37: 2.06 -1.05 -3.49", "atoms": [{"line": "O 1s of atom 123", "is": "the most changed O within 4 Å", "neighbours_(and_how_many_O_each_metal_has)": "In at 2.20 Å (5 O), In at 2.21 Å (5 O), In at 2.30 Å (5 O), In at 2.37 Å (5 O)", "from_the_defect_Å": 2.26, "in_the_perfect_film": "In at 2.09 Å (5 O), In at 2.19 Å (6 O), In at 2.37 Å (6 O), In at 2.45 Å (6 O)", "moved_from_there_Å": 0.25, "initial-state_shift_in_r²SCAN_eV": 0.6, "of_which_the_change_from_the_perfect_film_eV": 0.57, "shift_with_the_hole_eV": {"r²SCAN": 0.21, "LAK": 0.24, "HSE06": 0.27}}, {"line": "In 3d of atom 15", "is": "the nearest metal to an H on metal", "neighbours": "O at 2.07, 2.08 and 2.10 Å; H at 1.71 Å; nearest metal In at 3.15 Å", "from_the_defect_Å": 1.71, "in_the_perfect_film": "O at 1.99, 2.06, 2.07 and 2.09 Å; nearest metal In at 3.11 Å", "moved_from_there_Å": 0.26, "initial-state_shift_in_r²SCAN_eV": 0.54, "of_which_the_change_from_the_perfect_film_eV": 0.52, "shift_with_the_hole_eV": {"r²SCAN": 0.33, "LAK": 0.36, "HSE06": 0.34}}], "other_atoms_within_4_Å": {"columns": "the atom (and its neighbours), its distance from the defect in Å, its initial-state shift in r²SCAN, and the change in that from the perfect film, in eV", "rows": ["In 25 (5 O and 1 H, was 6 O) 2.25 0.92 0.46", "In 11 (5 O, was 6 O) 2.27 0.37 0.21", "In 17 (5 O and 1 H, was 6 O) 2.30 0.34 0.27", "O 97 (In2Zn, was In2Zn2) 2.43 0.19 0.09", "O 107 (In4) 2.60 0.50 0.42", "O 80 (InZn2) 2.74 -0.27 0.40", "O 152 (InZn3) 2.96 0.52 0.10", "O 103 (In4Zn) 2.97 0.11 0.07", "O 88 (In4) 3.17 0.11 0.04", "O 151 (In2GaZn) 3.27 0.25 0.05", "O 91 (In3) 3.54 -0.27 0.09", "Zn 70 (4 O) 3.61 0.18 0.10", "O 142 (In2Ga) 3.64 -0.05 -0.25", "In 1 (6 O) 3.66 -0.22 0.10", "Zn 49 (4 O) 3.70 0.20 0.06", "O 94 (InZn3) 3.82 0.39 0.12", "O 111 (In3Zn) 3.88 0.61 0.01", "Zn 55 (4 O) 3.93 0.09 0.17", "Zn 37 (4 O) 3.99 0.20 -0.03"]}, "initial-state_shifts_in_r²SCAN_of_the_cell's_89_O": {"mean_change_from_the_perfect_film_of_the_12_within_4_Å_eV": 0.14, "greatest_eV": {"here": 0.89, "at_the_same_sites_in_the_perfect_film": 0.88}, "number_over_+0.8_eV": {"here": 3, "at_the_same_sites_in_the_perfect_film": 2}}, "rough_addition_to_the_shifts_beside_the_defect_if_it_were_alone,_with_no_background_or_free_carriers,_as_a_point_charge_in_the_film's_calculated_static_permittivity_eV": 0.19, "mean_seconds_for_one_hole_on_16_vCPUs,_with_the_last_two_starting_from_r²SCAN's_orbitals": {"the start in PBEsol": 236, "r²SCAN": 405, "LAK": 494, "HSE06": 2563}, "run_times": ["r²SCAN ground state, with core levels and field gradients, in VASP, 2 runs (162 atoms): 588 to 756 s each on 16 vCPUs (AMD EPYC).", "single points with a core hole in r²SCAN, then LAK, then HSE06, in VASP, 2 runs (162 atoms): 3,573 to 3,823 s each on 16 vCPUs (AMD EPYC).", "LAK ground state, with core levels and field gradients, in VASP (162 atoms): 895 s on 16 vCPUs (Intel Xeon).", "HSE06 ground state, with core levels and field gradients, in VASP (162 atoms): 2,916 s on 16 vCPUs (Intel Xeon)."]}